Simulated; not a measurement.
{"material": "amorphous SiO₂/largely crystalline HfO₂ with an oxide layer of 75% Th and 25% B", "family": "dipole layers between amorphous silica and largely crystalline hafnia", "design": {"dopant": "B", "codopant": "Th", "share": 75}, "added_cations_1e14_per_cm2": {"B": 1.81, "Th": 5.44}, "method": "Learned potentials made this structure. NEP89 quenched the two films, and PET-MAD relaxed them, and then, with every mass set to 25 u, melted the middle of the stack at 5000 K, held it at 3200 K for 4.5 ps, cooled it to 1400 K in 9 ps and then to 100 K, and relaxed it. r²SCAN at 500 eV (PAW, Γ point, dipole correction) then relaxed it for up to 12 steps, towards 0.12 eV/Å. Atoms tagged 0 stayed where the potentials put them, and those tagged 2 moved as one body. The undoped stacks' and crystalline oxides' values were calculated beforehand in the DFT code, with the same PAW files. A threshold shift is the vacuum step of a blank, which is the same stack with a layer of HfO₂, less this stack's.", "check_against_measurements": "This method missed its check: for six elements, differences between mean shifts were 0.32 V off, where 0.25 was allowed and predicting no change gives 0.44. That supports a large change's direction, and not its size. The other quantities are unchecked. No measured shift was compared for B. No measured shift was compared for Th.", "limits": "There is no silicon channel, gate metal or fixed charge, and the layer was put at the interface by hand. The potentials have no explicit long-range electrostatics. PET-MAD's energies favour large dipoles more than r²SCAN's do, so it probably exaggerates differences between layers. The slab's free faces can set its gap. The melt's height is fixed by an assumed volume for each oxide, which the added thickness mostly repeats.", "note": "This is one small glass. Its step scatters from glass to glass by 0.6 to 1.2 V, depending on the layer, so only the mean of many is a prediction. A state's shares are as the DFT code divides it among the atoms, and another division would give other shares.", "zero_of_the_shifts": "The blank only adds HfO₂ to HfO₂, which should shift nothing, yet its vacuum step lies 0.26 ± 0.05 V from that of the stack with no layer, for an unknown cause. So the zero of these shifts is unsure by about that much, and those from the blank were mostly more negative than the measured ones.", "threshold_shift_of_all_cells_V": {"mean": -0.376, "standard_error": 0.064, "cells": 128, "mean_from_the_stack_with_no_layer": -0.111}, "r2SCAN": {"vacuum_step_hafnia_less_silica_eV": -0.928, "slab_gap_eV": 4.275, "highest_filled_state_shares": {"O": 0.94, "Si": 0.01, "Hf": 0.01, "Th": 0.02, "B": 0.01}, "lowest_empty_state_shares": {"O": 0.39, "Si": 0.0, "Hf": 0.6, "Th": 0.0, "B": 0.0}, "threshold_shift_V": -0.454, "largest_force_left_eV_per_angstrom": 0.158, "dopants": {"B": {"effective_coordination_number": 2.94, "oxygen_bond_angstrom": 1.372, "share_of_its_oxygens_on_Si": 0.17, "share_of_its_oxygens_on_Hf": 0.33}, "Th": {"effective_coordination_number": 6.13, "oxygen_bond_angstrom": 2.364, "share_of_its_oxygens_on_Si": 0.43, "share_of_its_oxygens_on_Hf": 0.47}}, "Si_O_Si_bridges": 41, "oxygens_on_one_Si": 13, "O_O_bonds": 0}, "structure_from_the_learned_potentials": {"cell_angstrom": [10.5, 10.5, 29.0], "elements": "O O O O O O O O Si O Si O O O Si O Si O O Si O Si O O Si Si Si O O O Si O O O Si O Si O O O Si O O O O O O O O Si Si Si Si O Si O O O O Si O O Si O Si O Si O O O Si Si Hf O O Hf Hf O O O O Hf O O O O O Hf O Hf O O O O Hf O O Hf O Hf O Hf O O O O O O Hf O O O O Hf Hf Hf O Hf O O Hf O O O Hf O Hf O O O Hf Hf O O Hf O Hf O O O Hf O Hf O Th Th O O O O O Th O Th O O O B O O O O O Th Th O B", "tags": "00101010110110110010100000011110010101010110100010100010111100111010101121212222121221211112112121121212221122221211212211212212212211211112121111111111111111111111111", "positions_angstrom": [[5.346, 7.885, 5.338], [6.791, 5.822, 5.738], [1.992, 8.59, 14.517], [0.037, 2.566, 6.554], [3.47, 5.665, 10.666], [3.437, 4.273, 7.972], [6.361, 2.12, 14.584], [1.665, 0.792, 5.585], [5.539, 0.73, 14.837], [5.387, 0.553, 9.592], [1.586, 2.216, 6.348], [7.424, 5.089, 9.879], [6.422, 6.956, 11.326], [2.336, 8.826, 7.084], [6.823, 0.11, 9.142], [1.704, 3.583, 9.624], [7.77, 0.373, 6.186], [4.191, 5.452, 5.714], [8.14, 5.441, 12.631], [1.474, 7.513, 7.56], [5.71, 4.539, 11.618], [8.383, 5.905, 6.008], [7.542, 0.557, 7.782], [5.347, 9.317, 7.534], [9.937, 8.491, 5.798], [5.214, 8.133, 8.648], [2.143, 9.734, 5.723], [10.396, 2.164, 10.714], [6.518, 1.657, 12.042], [2.569, 2.589, 15.64], [7.089, 8.347, 11.016], [5.153, 6.782, 7.733], [8.458, 3.424, 7.873], [3.575, 3.421, 12.308], [2.932, 2.97, 8.787], [8.696, 8.362, 11.13], [5.375, 6.476, 6.136], [6.669, 8.703, 9.389], [8.534, 5.994, 7.633], [2.287, 7.782, 11.771], [9.028, 3.075, 6.375], [8.741, 10.469, 12.723], [9.89, 4.664, 9.612], [8.937, 9.77, 5.887], [0.688, 4.344, 11.969], [9.098, 7.178, 5.261], [3.725, 9.862, 5.282], [1.899, 6.135, 6.78], [7.971, 0.36, 10.256], [8.52, 4.809, 8.743], [1.485, 7.75, 13.22], [2.922, 4.879, 6.542], [5.168, 9.394, 5.905], [10.449, 7.977, 7.252], [9.689, 9.31, 12.029], [0.84, 8.941, 5.018], [4.123, 8.092, 9.819], [6.385, 5.944, 18.371], [6.441, 9.574, 11.848], [0.366, 3.728, 10.524], [6.382, 10.398, 5.472], [2.355, 1.893, 7.734], [2.863, 7.154, 10.38], [4.188, 3.047, 9.916], [7.459, 0.43, 11.825], [8.192, 1.866, 5.678], [4.216, 4.278, 11.092], [2.261, 3.598, 5.75], [1.781, 7.236, 9.152], [8.988, 4.465, 5.523], [0.958, 1.145, 11.449], [7.052, 5.43, 11.452], [3.833, 2.326, 23.556], [1.3, 7.556, 20.282], [2.544, 4.079, 23.926], [7.382, 2.513, 16.176], [1.167, 4.077, 22.456], [0.045, 9.328, 22.16], [7.825, 5.821, 21.966], [7.819, 9.322, 21.965], [6.799, 9.306, 18.328], [3.829, 9.326, 23.557], [9.093, 3.917, 19.59], [5.298, 5.826, 22.159], [4.984, 7.576, 23.978], [6.664, 4.082, 20.289], [2.571, 9.326, 21.974], [5.274, 3.99, 18.796], [1.664, 8.754, 17.924], [5.418, 5.698, 16.199], [1.901, 2.704, 17.952], [7.789, 7.574, 23.918], [6.662, 0.584, 20.306], [4.444, 2.087, 18.954], [1.166, 7.578, 22.458], [9.128, 7.567, 20.098], [2.538, 0.576, 23.928], [5.661, 0.552, 18.388], [3.877, 4.124, 20.286], [3.835, 5.826, 23.554], [1.861, 0.573, 20.207], [6.418, 4.077, 22.451], [4.272, 9.699, 18.898], [10.23, 7.578, 23.982], [4.985, 4.076, 23.979], [2.541, 7.579, 23.93], [3.801, 5.426, 15.073], [1.349, 4.048, 20.239], [9.078, 9.326, 23.549], [2.575, 5.83, 21.973], [0.047, 2.328, 22.16], [5.294, 9.328, 22.161], [9.531, 9.239, 18.137], [9.08, 2.327, 23.55], [2.526, 9.19, 19.737], [10.487, 7.504, 18.571], [4.981, 0.577, 23.981], [2.624, 2.454, 19.865], [7.788, 0.578, 23.914], [10.228, 0.577, 23.978], [5.387, 7.823, 18.68], [5.885, 3.81, 16.809], [7.791, 4.079, 23.927], [3.806, 7.44, 19.866], [6.411, 0.578, 22.449], [7.822, 2.335, 21.966], [8.213, 9.409, 19.826], [0.05, 5.829, 22.165], [10.232, 4.075, 23.98], [1.361, 5.917, 18.211], [1.164, 0.577, 22.456], [9.079, 5.825, 23.552], [6.643, 7.568, 20.327], [8.62, 8.824, 15.118], [6.414, 7.578, 22.448], [4.33, 0.566, 13.808], [2.702, 5.714, 19.79], [0.349, 10.119, 11.303], [7.219, 2.042, 18.193], [2.573, 2.324, 21.974], [7.927, 5.845, 19.766], [5.295, 2.328, 22.161], [8.165, 2.185, 19.984], [4.657, 7.484, 16.812], [10.497, 9.747, 16.133], [1.887, 3.742, 13.823], [1.335, 6.25, 13.804], [6.568, 9.954, 14.658], [7.108, 6.186, 15.307], [3.892, 5.279, 18.044], [8.783, 3.875, 15.998], [9.114, 6.121, 14.71], [9.284, 0.621, 19.997], [2.295, 6.75, 16.091], [1.268, 1.671, 12.951], [9.171, 5.99, 18.116], [0.713, 4.829, 15.73], [7.811, 9.925, 15.206], [0.762, 1.286, 16.515], [5.322, 0.794, 16.463], [10.395, 8.239, 13.033], [0.024, 7.409, 16.285], [2.383, 0.995, 10.668], [10.45, 4.106, 17.74], [4.341, 1.095, 11.65], [8.355, 0.547, 15.876], [1.839, 2.128, 16.652]]}, "structure_after_r2SCAN": {"cell_angstrom": [10.5, 10.5, 29.0], "elements": "O O O O O O O O Si O Si O O O Si O Si O O Si O Si O O Si Si Si O O O Si O O O Si O Si O O O Si O O O O O O O O Si Si Si Si O Si O O O O Si O O Si O Si O Si O O O Si Si Hf O O Hf Hf O O O O Hf O O O O O Hf O Hf O O O O Hf O O Hf O Hf O Hf O O O O O O Hf O O O O Hf Hf Hf O Hf O O Hf O O O Hf O Hf O O O Hf Hf O O Hf O Hf O O O Hf O Hf O Th Th O O O O O Th O Th O O O B O O O O O Th Th O B", "tags": "00101010110110110010100000011110010101010110100010100010111100111010101121212222121221211112112121121212221122221211212211212212212211211112121111111111111111111111111", "positions_angstrom": [[5.346, 7.885, 5.338], [6.791, 5.822, 5.738], [1.782, 8.093, 14.646], [0.037, 2.566, 6.554], [3.398, 5.582, 10.646], [3.437, 4.273, 7.972], [5.509, 0.895, 14.14], [1.665, 0.792, 5.585], [4.755, -0.553, 14.417], [5.406, 0.493, 9.625], [1.586, 2.216, 6.348], [7.286, 5.073, 9.723], [6.423, 6.937, 11.315], [2.336, 8.826, 7.084], [6.832, 0.075, 9.128], [1.734, 3.63, 9.655], [7.77, 0.373, 6.186], [4.191, 5.452, 5.714], [8.098, 5.17, 12.325], [1.474, 7.513, 7.56], [5.596, 4.512, 11.576], [8.383, 5.905, 6.008], [7.542, 0.557, 7.782], [5.347, 9.317, 7.534], [9.937, 8.491, 5.798], [5.214, 8.133, 8.648], [2.143, 9.734, 5.723], [10.494, 1.913, 10.239], [6.646, 1.715, 11.97], [2.035, 1.667, 15.275], [7.124, 8.319, 11.016], [5.153, 6.782, 7.733], [8.458, 3.424, 7.873], [3.493, 3.24, 12.219], [2.932, 2.97, 8.787], [8.732, 8.28, 11.067], [5.375, 6.476, 6.136], [6.67, 8.681, 9.389], [8.534, 5.994, 7.633], [2.225, 7.624, 11.774], [9.028, 3.075, 6.375], [8.904, 10.494, 12.556], [9.856, 4.613, 9.613], [8.937, 9.77, 5.887], [0.334, 3.886, 11.937], [9.098, 7.178, 5.261], [3.725, 9.862, 5.282], [1.899, 6.135, 6.78], [8.024, 0.321, 10.18], [8.52, 4.809, 8.743], [1.354, 7.519, 13.172], [2.922, 4.879, 6.542], [5.168, 9.394, 5.905], [10.449, 7.977, 7.252], [9.774, 9.302, 11.812], [0.84, 8.941, 5.018], [4.121, 8.02, 9.821], [5.735, 4.929, 17.872], [6.563, 9.588, 11.852], [0.291, 3.522, 10.386], [6.382, 10.398, 5.472], [2.355, 1.893, 7.734], [2.843, 7.084, 10.368], [4.208, 3.006, 9.859], [7.556, 0.468, 11.747], [8.192, 1.866, 5.678], [4.118, 4.178, 11.055], [2.261, 3.598, 5.75], [1.769, 7.217, 9.143], [8.988, 4.465, 5.523], [1.085, 0.877, 10.92], [6.917, 5.362, 11.281], [3.103, 1.3, 23.09], [0.563, 6.565, 19.839], [1.814, 3.053, 23.46], [6.639, 1.482, 15.681], [0.438, 3.052, 21.99], [-0.685, 8.302, 21.694], [7.095, 4.795, 21.499], [7.09, 8.297, 21.499], [6.094, 8.287, 17.898], [3.1, 8.3, 23.091], [8.358, 2.924, 19.041], [4.568, 4.801, 21.692], [4.254, 6.55, 23.511], [5.935, 3.052, 19.795], [1.841, 8.3, 21.507], [4.528, 2.998, 18.315], [0.999, 7.852, 17.549], [4.906, 4.782, 15.79], [1.258, 1.745, 17.535], [7.059, 6.549, 23.452], [5.939, -0.417, 19.833], [3.747, 1.075, 18.489], [0.437, 6.553, 21.992], [8.391, 6.559, 19.594], [1.809, -0.45, 23.462], [4.911, -0.487, 17.899], [3.165, 3.108, 19.823], [3.105, 4.8, 23.088], [1.133, -0.428, 19.768], [5.689, 3.052, 21.985], [3.596, 8.674, 18.556], [9.5, 6.553, 23.515], [4.256, 3.051, 23.512], [1.811, 6.553, 23.463], [3.2, 4.6, 14.767], [0.634, 3.029, 19.791], [8.348, 8.3, 23.083], [1.845, 4.804, 21.506], [-0.682, 1.302, 21.694], [4.564, 8.302, 21.695], [8.846, 8.323, 17.711], [8.35, 1.301, 23.084], [1.833, 8.196, 19.349], [9.791, 6.563, 18.104], [4.251, -0.449, 23.514], [1.93, 1.439, 19.423], [7.058, -0.447, 23.448], [9.498, -0.449, 23.512], [4.681, 6.814, 18.32], [5.175, 2.811, 16.308], [7.061, 3.054, 23.461], [3.07, 6.428, 19.458], [5.681, -0.448, 21.982], [7.092, 1.309, 21.5], [7.514, 8.443, 19.36], [-0.679, 4.803, 21.699], [9.503, 3.05, 23.514], [0.67, 4.97, 17.763], [0.435, -0.448, 21.99], [8.35, 4.799, 23.086], [5.926, 6.492, 19.886], [8.085, 7.873, 14.568], [5.684, 6.552, 21.982], [3.776, -0.618, 13.156], [1.968, 4.704, 19.354], [0.366, 9.898, 10.818], [6.488, 0.958, 17.655], [1.843, 1.298, 21.508], [7.256, 4.821, 19.258], [4.566, 1.302, 21.694], [7.391, 1.198, 19.489], [4.097, 6.568, 16.402], [9.862, 8.95, 15.726], [1.601, 3.194, 13.622], [0.996, 5.991, 13.569], [5.856, 8.718, 14.382], [6.51, 5.194, 14.824], [3.222, 4.389, 17.657], [8.114, 2.734, 15.637], [8.63, 5.377, 14.457], [8.547, -0.333, 19.554], [1.816, 6.072, 15.85], [1.389, 1.259, 12.46], [8.496, 5.034, 17.554], [0.049, 4.041, 15.246], [7.142, 8.857, 14.781], [0.005, 0.584, 16.013], [4.39, -0.445, 16.003], [10.474, 8.428, 12.984], [-0.526, 6.649, 15.913], [2.551, 0.856, 10.229], [9.771, 3.115, 17.217], [4.35, 0.983, 11.643], [7.616, -0.47, 15.407], [1.203, 1.251, 16.209]]}, "run_times": ["melt and quench of 2 cells with the learned potential PET-MAD, 64 runs (167 atoms): 2,367 to 5,486 s each on 4 vCPUs (AMD EPYC, Intel Xeon).", "r²SCAN relaxation, 128 runs (167 atoms): 151 to 1,305 s each on 16 vCPUs (AMD EPYC, Intel Xeon).", "HSE06 single point, 4 runs (167 atoms): 779 to 1,494 s each on 16 vCPUs (AMD EPYC, Intel Xeon)."]}